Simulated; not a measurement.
{"formula": "CuCd2InS4", "space_group": "I-42m", "property": "band gap under pressure", "method": {"name": "r²SCAN, from cells of slightly less and more volume with the shape and atoms relaxed, at 0 K", "program": "dft", "known_error": "In our tests of r²SCAN on nine mostly stiff crystals without moments, the gap's dE/d ln V was on average 1.0 eV from the measured one and its dE/dP 7 meV per GPa, though a soft crystal's error per GPa can be many times that."}, "notes": ["The remaining notes are on the crystal's structure and ground state.", "r²SCAN puts Cu's and Ag's filled d levels too high, so such a compound's gap is typically 0.6 to 1.1 eV too narrow, and can close."], "values": {"gap_slope_with_pressure_meV_per_GPa": 49.1, "gap_slope_with_log_volume_eV": -3.25, "least_direct_gap_slope_with_log_volume_eV": -3.25, "hydrostatic_bulk_modulus_GPa": 66.2}, "structure": {"cell": {"a": 5.679, "c": 11.519}, "sites": [["Cu", "2a", 0, 0, 0], ["Cd", "4d", 0, 0.5, 0.25], ["In", "2b", 0, 0, 0.5], ["S", "8i", 0.2372, 0.2372, 0.1152]], "relaxed_in": "r²SCAN", "starting_structure": "a calculated one, made by putting other elements into a structure from the Materials Project or the Crystallography Open Database and relaxing it with the learned potential PET-OMat"}, "ground_state": {"method": "r²SCAN", "program": "dft", "energy_above_hull_meV_per_atom": 11, "band_gap_eV": 0.6, "magnetic_order": "none"}, "notes_on_the_results": {"notes": ["With 2% less and more volume (steps of 0.02 in ln V), and the shape and atoms relaxed, the pressure changes by +1.39 and −1.26 GPa, which is a bulk modulus of 66.2 GPa. Each 1% of volume changes a by 0.36% and c by 0.27%.", "The r²SCAN gap changes by +66 meV when squeezed and by −64 meV when stretched, so dE/d ln V is −3.25 eV and dE/dP is 49.1 meV per GPa.", "The gap stays direct, so the least direct gap has nearly the same slope."]}, "run_times": {"this_property": ["r²SCAN relaxation in a fixed cell, 5 runs (8 atoms, 200 k-points): from 16 s (1 step) to 31 s (3 steps) on 4 vCPUs (AMD EPYC), summing to 2.1 min.", "r²SCAN single point with band energies, 3 runs (8 atoms, 147 k-points, bands at 37 k-points): 11 to 13 s each on 4 vCPUs (AMD EPYC), summing to 35 s.", "Together these used 11 vCPU-minutes."]}}